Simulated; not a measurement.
{"formula": "Mg6PtAu2", "space_group": "P-62m", "property": "electric field gradients and quadrupole couplings", "method": {"name": "r²SCAN", "program": "dft", "known_error": "These runs use's own PAW data, which differ from the ground state's."}, "notes": ["The gradients are for atoms at rest. Vzz is the tensor's principal value of largest size. A coupling is the size of eQVzz/h, for the isotope's tabulated quadrupole moment Q (Stone, IAEA, INDC(NDS)-0833, 2021). A site's number counts its element's sites in the structure's order.", "Spin–orbit coupling is left out, which can move the gradients at and beside Pt and Au. In our tests it moved some heavy elements' by next to nothing, and Bi's in Bi₂Se₃ by over half.", "We haven't compared a gradient at Pt with measurement, so the known error doesn't cover it."], "caution": "Some of these results are doubtful; see the notes after them.", "values": {"sites": {"Mg1": {"Vzz_1e21_V_per_m2": 0.22, "asymmetry": 0.38, "isotope": "25Mg", "quadrupole_coupling_size_MHz": 1.04, "highest_NQR_line_MHz": 0.303}, "Mg2": {"Vzz_1e21_V_per_m2": -0.96, "asymmetry": 0.85, "isotope": "25Mg", "quadrupole_coupling_size_MHz": 4.64, "highest_NQR_line_MHz": 1.26}, "Pt": {"Vzz_1e21_V_per_m2": 5.25, "asymmetry": 0.0}, "Au": {"Vzz_1e21_V_per_m2": 3.44, "asymmetry": 0.0, "Vzz_axis": "along c", "isotope": "197Au", "quadrupole_coupling_size_MHz": 45.5, "highest_NQR_line_MHz": 22.8}}}, "structure": {"cell": {"a": 7.095, "c": 3.943}, "sites": [["Mg", "3f", 0.3995, 0, 0], ["Mg", "3g", 0.7491, 0, 0.5], ["Pt", "1a", 0, 0, 0], ["Au", "2d", "1/3", "2/3", 0.5]], "relaxed_in": "r²SCAN", "starting_structure": "a guess, made by putting other elements into another crystal's structure, and relaxing or resizing it with learned potentials"}, "ground_state": {"method": "r²SCAN", "program": "dft", "energy_above_hull_meV_per_atom": 0, "magnetic_order": "none"}, "notes_on_the_results": {"notes": ["By Löwdin's projections in the DFT code, Au's d orbitals hold 9.85 electrons, and dxy + dx²−y² − (dxz + dyz)/2 − dz² is −0.01, with z along the axis of Vzz. These counts move charge from anions to cations, so they compare only between sites with like neighbours, and to about 0.03 electron. A positive imbalance makes Vzz more positive, but uneven p orbitals, which aren't counted, often outweigh it.", "The gradient at Pt is what is left of large parts that cancel.", "The gradient at Au is less sure than the known error says. Those of linear gold(I) were 11 to 38% too small, and those of square-planar gold(III) up to 1.9 mm/s off, most of all where the measured one is near zero.", "At Mg1, Mg2 and Pt, a coarser mesh of k-points may change the gradient by up to a quarter, or by 0.04 × 10²¹ V/m² where it is small.", "Where the asymmetry is near 1, Vzz's sign and axis say little."]}, "run_times": {"this_property": ["r²SCAN single point with electric field gradients (9 atoms, 3,024 k-points): 2.5 min on 4 vCPUs (Intel Xeon).", "r²SCAN single point with electric field gradients on a coarser k-mesh as a check (9 atoms, 1,296 k-points): 77 s on 4 vCPUs (Intel Xeon).", "r²SCAN single point (9 atoms, 637 k-points): 22 s on 4 vCPUs (AMD EPYC).", "Together these used 16 vCPU-minutes."]}}